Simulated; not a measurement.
{"formula": "WB", "space_group": "I4_1/amd", "property": "vacancy", "of": {"defect": "B vacancy", "charge": 0}, "method": {"name": "r²SCAN supercell, relaxed in a fixed cell", "program": "dft", "known_error": "In 25 pure metals the vacancy's energy was 0.3 eV from the measured one on average and up to 1.1 eV off; no alloy or metallic compound was checked, and of magnetic compounds only two oxides, whose O vacancies were 0.3 and 0.9 eV too high."}, "notes": ["It is in a supercell of 72 atoms that repeats every 9.4 Å.", "In the compound the chemical potential of B is at most its element's, and wherever it is lower, the vacancy costs less by as much.", "The values leave out spin–orbit coupling."], "values": {"formation_energy_with_its_atom_put_in_its_element_eV": 0.33, "the_same_with_no_atom_moved_eV": 0.43, "element_as": "α-rhombohedral B (space group R-3m)", "change_of_net_moment_muB": 0.0}, "structure": {"origin_choice": 2, "cell": {"a": 3.129, "c": 16.891}, "sites": [["W", "8e", 0, 0.25, 0.0719], ["B", "8e", 0, 0.25, 0.2188]], "relaxed_in": "r²SCAN", "starting_structure": "a measured one from the Crystallography Open Database"}, "ground_state": {"method": "r²SCAN", "program": "dft", "energy_above_hull_meV_per_atom": 0, "magnetic_order": "none"}, "notes_on_the_results": {"notes": ["Relaxing moves the nearest atoms: 2 B by 0.03 Å inwards on average.", "A learned potential (PET-OMat) gave DFT its first guess, and found no other low minimum by pushing the atoms around this vacancy."]}, "run_times": {"this_property": ["The learned potential PET-OMat, relaxations of a supercell with a vacancy (71 atoms, 1 defect position): 26 s on 16 vCPUs (Intel Xeon).", "r²SCAN relaxation in a fixed cell, 2 runs (3×3×3 k-mesh, 4 steps): 71 s (71 atoms) and 80 s (72 atoms) on 16 vCPUs (AMD EPYC).", "r²SCAN single point, 5 runs: from 10 s (8 atoms, 1,800 k-points) to 3.1 min (71 atoms, 3×3×3 k-mesh, spin-polarised) on 16 vCPUs, summing to 6.7 min.", "r²SCAN single point (8 atoms, 243 k-points): 3 s on 4 vCPUs (Intel Xeon).", "Together these used 2.6 vCPU-hours.", "Its runs, timed or not, include those on the perfect crystal, but not any shared ones behind its element's energy."]}}